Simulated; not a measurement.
{"series": "The residual resistivity of ZrN (rock salt) with Ta on sites of Zr", "what_changes": "their number", "about": "These values are gathered from the members' own records, and the series may have further members that aren't given here. A pair of members is compared in the methods that have both. The methods disagree on it if two put it in opposite orders, each by more than any stated margin, and it's otherwise too close to tell if one is within that margin. Signs are counted likewise. A percentage is null where the mean size is within the margin. Agreement between methods doesn't show that they're right.", "quantities": [{"quantity": "the residual resistivity, in µΩ·cm", "methods_and_checks": ["The Kubo–Greenwood formula on plane-wave DFT in VASP, with our own extrapolation from an added scattering rate η to none, in three random supercells of about 200 sites, with their atoms at rest after relaxations by a learned potential and then PBEsol. The cells' scatter leaves a value unsure by several per cent or more, in all the methods alike, so close members' order is unsure. We didn't calculate whether a crystal would hold so much disorder. We compared about 680 of our results with about 3 defects for each 100 sites, in PBEsol, with the dilute limit by another method and program, which they needn't match exactly. In hosts with ample carriers, about 530 defects with no spin gave a median of 0.99 times that limit, with four fifths between 0.78 and 1.22 times, and all between 0.3 and 2.5. Another 70 weak scatterers, whose limit is under 5 µΩ·cm, gave 0.8 to 2.3 times, and 34 that were run with spin 0.2 to 1.9. In semimetals and other hosts with few carriers, 46 gave 0.1 to 3.3 times. That leaves out the cases that we call unresolved and ten whose guests lay in another place, and no larger amount was compared. The functionals share these errors, so their spread is no bound on them. This method narrowly passed its lab check on crystals. r²SCAN (or PBEsol, for three with moments) was off by a factor of 1.32 on average, where our limit for passing is 1.35, against the measured residual resistivities of 21 crystals with 2 to 26% of vacancies or solutes. It gave 0.6 to 1.3 times the measured value, but 3.5 times for one nitride whose perfect crystal is unstable. It put in the right order all ten pairs that differ only in amount, and whose measured values differ by over 20%. None had interstitials or exchanged atoms, and none was of NiAl, TiN, Ru, Mo, Rh or Ir."], "members": [{"member": "2.9 for each 100 of all its sites, which is 6% of its Zr sites", "note": "Spin–orbit coupling, which these values lack, could matter for so weak a scatterer, as the cells have 5d atoms. We haven't sized it here, but in our other runs it raised some such defects' resistivities in other hosts by half or more.", "r²SCAN": 2.8, "PBEsol": 2.5, "LDA": 2.5}, {"member": "12.0 for each 100 of all its sites, which is 24% of its Zr sites", "note": "Spin–orbit coupling, which these values lack, could matter for so weak a scatterer, as the cells have 5d atoms. We haven't sized it here, but in our other runs it raised some such defects' resistivities in other hosts by half or more.", "r²SCAN": 8.2, "PBEsol": 7.1, "LDA": 7.2}], "agreement": {"margin": 2.0, "all methods": {"on_each_member's_sign": {"agree": 2, "disagree": 0}, "on_each_pair's_order": {"agree": 1, "disagree": 0}}, "PBEsol against r²SCAN": {"on_each_member's_sign": {"agree": 2, "disagree": 0}, "on_each_pair's_order": {"agree": 1, "disagree": 0}, "mean_difference": -0.7, "mean_absolute_difference_as_percent_of_the_mean_size": 12.7, "mean_absolute_difference_in_changes_between_members_as_percent_of_their_mean_size": 14.8}, "LDA against r²SCAN": {"on_each_member's_sign": {"agree": 2, "disagree": 0}, "on_each_pair's_order": {"agree": 1, "disagree": 0}, "mean_difference": -0.65, "mean_absolute_difference_as_percent_of_the_mean_size": 11.8, "mean_absolute_difference_in_changes_between_members_as_percent_of_their_mean_size": 13.0}}}]}